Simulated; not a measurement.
{"formula": "CaMg4Pt2", "space_group": "P4_2/mnm", "property": "Bader charges", "method": {"name": "r²SCAN, with Bader's analysis of the density", "program": "our DFT code", "known_error": "In our tests on over 100 crystals, our DFT code's and VASP's mean charges of an element differed by 0.01 e in the median, and by about 0.3 e at most, in perchlorates, where our DFT code's match a calculation with all the electrons."}, "notes": ["A Bader charge is not an oxidation state: in a salt it's usually smaller, and in an alloy it also counts how the atoms share the space.", "Our own script averages the atoms' charges, and gives any maximum of the density on a bond between two like atoms of a non-metal or metalloid to those atoms.", "Electrons between the atoms, as in an electride, count as an atom's unless the density has a maximum there.", "The values leave out spin–orbit coupling."], "structure": {"cell": {"a": 8.132, "c": 4.351}, "sites": [["Ca", "2a", 0, 0, 0], ["Mg", "8i", 0.168, 0.585, 0], ["Pt", "4f", 0.2689, 0.2689, 0]], "relaxed_in": "r²SCAN", "starting_structure": "a calculated one from the Alexandria database"}, "values": {"mean_charges_e": {"Ca": 1.43, "Mg": 1.43, "Pt": -3.57}, "mean_basin_volumes_Å3": {"Ca": 15.1, "Mg": 7.5, "Pt": 49.4}}, "ground_state": {"method": "r²SCAN", "program": "our DFT code", "energy_above_hull_meV_per_atom": 45, "magnetic_order": "none"}, "run_times": {"this_property": ["Our DFT code, r²SCAN single point with Bader charges (14 atoms, 300 k-points): 52 s on 4 vCPUs (Intel Xeon)."]}}